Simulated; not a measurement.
{"formula": "LiAlS2", "space_group": "Pna2_1", "property": "spin–orbit splittings at the band edges", "method": {"name": "r²SCAN with spin–orbit coupling", "program": "dft", "known_error": "In our tests on 11 semiconductors with no atom heavier than tellurium, r²SCAN's split-off energies were typically 5% under the measured ones (in Carrier and Wei, arXiv:cond-mat/0403409), while its gaps are usually too narrow, and its spin splittings have had only one test against measurement (Sakano et al., arXiv:1205.3005)."}, "notes": ["The bands, and so the gap, were made self-consistent with spin–orbit coupling, with no atom moved.", "Coordinates of k are in the reciprocal axes of the conventional cell.", "The remaining notes are on the crystal's structure and ground state.", "The gap in r²SCAN is typically 20 to 30% too narrow, by our tests."], "structure": {"cell": {"a": 6.509, "b": 7.871, "c": 6.21}, "sites": [["Li", "4a", 0.0846, 0.1225, 0], ["Al", "4a", 0.0737, 0.626, 0.0046], ["S", "4a", 0.0639, 0.6134, 0.3687], ["S", "4a", 0.0957, 0.1392, 0.3933]], "relaxed_in": "r²SCAN", "starting_structure": "a calculated one from the Materials Project"}, "values": {"r²SCAN_gap_without_the_coupling_eV": 4.77, "r²SCAN_gap_with_the_coupling_eV": 4.76, "valence_top_at": "Γ", "conduction_bottom_at": "near k = (0.42, 0.08, 0.33)", "valence_spin_splitting_meV": 0, "valence_spin_splitting_coefficient_α_eV_Å": 0.09, "conduction_spin_splitting_meV": 2}, "ground_state": {"method": "r²SCAN", "program": "dft", "energy_above_hull_meV_per_atom": 0, "magnetic_order": "none"}, "notes_on_the_results": {"notes": ["Without the coupling, neither edge is a threefold level that lies clear of the other bands, so no split-off energy is given.", "Spins at the valence edge: the band's two branches lie within 1 meV of each other. Near Γ they part by 2αk, with a linear coefficient α of 0.09 eV Å along [1 0 0] and next to nothing across it. The spins keep mostly to one axis, along [0 1 0]. Their component along it makes up 100% of their squared length, with each direction of k weighted by its splitting squared. Rashba's pattern makes up 50% of the spins' squared length, with the same weights.", "Spins at the conduction edge: the band's two branches lie 1.9 meV apart. The edge lies 0.198 Å⁻¹ from the zone-boundary point k = (0.5, 0, 0.5), where time reversal makes them meet, and 184 meV lower than the band there. That is more than the splitting, so the edge has been moved by something else, and no linear coefficient describes it."]}, "run_times": {"this_property": ["r²SCAN+SOC single point with band energies (16 atoms, 36 k-points, with a search for the band edges over many further k-points): 49 s on 16 vCPUs (Intel Xeon)."]}}